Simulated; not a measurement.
{"formula": "HfZrNi4", "space_group": "F-43m", "property": "orbital make-up of the electronic states", "method": {"name": "r²SCAN, with Löwdin's projections of the states", "program": "our DFT code", "known_error": "In our tests on 61 crystals, our DFT code and VASP agreed within 0.05 eV on a centre and 1 point on a share nine times in ten, but another choice of orbitals often changes a share by 10 to 60% of itself, and typically moves a centre by 0.1 eV, or by 0.3 for an early metal's d and 0.7 for a metal's p."}, "notes": ["Our DFT code projects the states on free atoms' orbitals, made orthogonal by Löwdin's method, and our own script averages over energy, so counts and shares are approximate.", "A shell's centre is the mean energy of the middle 80% of its filled states, over all its element's atoms, and its marks are the means around their 10% and 90% points. Its count includes its share of the bonds, so a formally empty shell has one too.", "Energies are from the Fermi level, and states are counted down to −12 eV, or −17 for Hf 5d and Zr 4d. A shell may have gaps between its marks, so its centre is a mean and needn't be a level. Weight in a distant band can pull a mark far out, and the centre too.", "Densities of states are of both spins, and are converged to about 5%, except beside narrow peaks and in dips. Those at the Fermi level are averaged over about 0.1 eV, so beside a steep edge they take in its tail.", "The rest of the states lies in shells that aren't named, such as most elements' outer s, or in no orbital, as between the atoms. Most metals' empty p shells aren't projected on, so their neighbours' counts and shares take in part of that weight.", "These states are calculated without spin–orbit coupling, which would split Hf 5d."], "structure": {"cell": {"a": 6.889}, "sites": [["Hf", "4a", 0, 0, 0], ["Zr", "4c", 0.25, 0.25, 0.25], ["Ni", "16e", 0.6252, 0.6252, 0.6252]], "relaxed_in": "r²SCAN", "starting_structure": "a calculated one from the Alexandria database"}, "values": {"filled_shells": {"Hf 5d": {"electrons_per_atom": 3.1, "centre_eV": -2.8, "lower_mark_eV": -5.0, "upper_mark_eV": -0.5}, "Zr 4d": {"electrons_per_atom": 3.2, "centre_eV": -2.82, "lower_mark_eV": -5.0, "upper_mark_eV": -0.6}, "Ni 3d": {"electrons_per_atom": 8.8, "centre_eV": -2.36, "lower_mark_eV": -3.8, "upper_mark_eV": -0.9}}, "states_at_the_fermi_level_per_eV_per_atom": 0.77, "mean_states_per_eV_per_atom_in_ranges_from_the_fermi_level": {"−1.5 to 0 eV": 1.22, "−0.3 to 0 eV": 0.66, "0 to 0.3 eV": 0.78, "0 to 1.5 eV": 1.04}, "shares_at_the_fermi_level_percent": {"Ni 3d": 46, "Zr 4d": 20, "Hf 5d": 17, "the rest": 17}, "states_at_the_fermi_level_per_eV_per_atom_of_its_element": {"Hf 5d": 0.77, "Zr 4d": 0.92, "Ni 3d": 0.54}}, "ground_state": {"method": "r²SCAN", "program": "our DFT code", "energy_above_hull_meV_per_atom": 65, "magnetic_order": "none"}, "notes_on_the_results": {"notes": ["Within 1.5 eV of the Fermi level the density of states, per eV and atom and averaged over about 0.1 eV, is highest (2.90) at the lower end of that range. Within 1.5 eV of the Fermi level it is lowest (0.25) at +1.45 eV."]}, "run_times": {"this_property": ["Our DFT code, r²SCAN single point with density of states (6 atoms, 9×9×9 k-mesh, 17×17×17 k-mesh for the density of states): 28 s on 4 vCPUs (AMD EPYC)."]}}